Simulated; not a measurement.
{"formula": "NiSiTe", "space_group": "Pca2_1", "property": "band gap", "method": {"name": "HSE06, without phonons or spin–orbit coupling, but for the values that name the coupling", "program": "dft", "known_error": "In our tests HSE06 closed several narrow gaps, of up to 0.3 eV, and an optical one of 0.75 eV. A zero can also be false where the real crystal has a lower symmetry."}, "notes": ["The calculation keeps the crystal's symmetry, so it could miss a gap that needs orbitals or charges to order, or atoms to pair."], "caution": "The crystal's structure or ground state is in some doubt; see the notes after the results.", "structure": {"cell": {"a": 5.945, "b": 6, "c": 5.943}, "sites": [["Ni", "4a", 0.018, 0.2263, 0], ["Si", "4a", 0.1302, 0.1108, 0.364], ["Te", "4a", 0.1222, 0.6376, 0.1175]], "relaxed_in": "r²SCAN", "starting_structure": "a guess, made by putting other elements into a known structure and scaling its cell"}, "values": {"band_gap_eV": 0.0, "band_gap_with_spin_orbit_eV": 0.0}, "ground_state": {"method": "r²SCAN", "program": "dft", "energy_above_hull_meV_per_atom": 220, "band_gap_eV": 0.0, "band_gap_with_spin_orbit_eV": 0.0, "magnetic_order": "none"}, "notes_on_the_results": {"notes": ["The valence and conduction bands overlap, by at least 0.39 eV.", "When HSE06 is made self-consistent with spin–orbit coupling, any gap is still under 0.05 eV.", "The remaining notes are on the crystal's structure and ground state.", "Another structure of this formula, one built by analogy with a form of PtSiTe, in space group Pbca, lies 84 meV per atom below the crystal."]}, "run_times": {"this_property": ["HSE06 single point with band energies (12 atoms, 5×5×5 k-mesh, bands at 10 k-points): 6.7 min on 16 vCPUs (AMD EPYC).", "HSE06 single point (12 atoms, 5×5×5 k-mesh): 1.9 min on 16 vCPUs (AMD EPYC).", "HSE06+SOC single point with band energies (12 atoms, 5×5×5 k-mesh, bands at 4 k-points): 13 min on 32 vCPUs (AMD EPYC).", "Together these used 9.3 vCPU-hours."]}}